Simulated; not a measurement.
{"formula": "Zr3N2S", "space_group": "P6_3/mmc", "property": "electric field gradients and quadrupole couplings", "method": {"name": "r²SCAN", "program": "dft", "known_error": "In our tests on 74 crystals, 83 quadrupole couplings of various elements lay typically 10% from the measured ones, and within 25% four times in five, though small ones can be far off."}, "notes": ["The gradients are for atoms at rest. Vzz is the tensor's principal value of largest size. A coupling is the size of eQVzz/h, for the isotope's tabulated quadrupole moment Q (Stone, IAEA, INDC(NDS)-0833, 2021). A site's number counts its element's sites in the structure's order."], "caution": "Some of these results are doubtful; see the notes after them.", "values": {"sites": {"Zr1": {"Vzz_1e21_V_per_m2": 1.02, "asymmetry": 0.0, "isotope": "91Zr", "quadrupole_coupling_size_MHz": 4.35, "highest_NQR_line_MHz": 1.3}, "Zr2": {"Vzz_1e21_V_per_m2": -0.78, "asymmetry": 0.0, "isotope": "91Zr", "quadrupole_coupling_size_MHz": 3.32, "highest_NQR_line_MHz": 0.997}, "N": {"Vzz_1e21_V_per_m2": -0.34, "asymmetry": 0.0, "Vzz_axis": "along c", "isotope": "14N", "quadrupole_coupling_size_MHz": 0.166, "highest_NQR_line_MHz": 0.125}, "S": {"Vzz_1e21_V_per_m2": 4.53, "asymmetry": 0.0, "isotope": "33S", "quadrupole_coupling_size_MHz": 7.6, "highest_NQR_line_MHz": 3.8}}}, "structure": {"cell": {"a": 3.292, "c": 17.681}, "sites": [["Zr", "2a", 0, 0, 0], ["Zr", "4f", "1/3", "2/3", 0.1472], ["N", "4f", "1/3", "2/3", 0.5719], ["S", "2b", 0, 0, 0.25]], "relaxed_in": "r²SCAN", "starting_structure": "a calculated one from the Open Quantum Materials Database"}, "ground_state": {"method": "r²SCAN", "program": "dft", "energy_above_hull_meV_per_atom": 77, "magnetic_order": "none"}, "notes_on_the_results": {"notes": ["By Löwdin's projections, N's p orbital along the axis of Vzz holds 1.42 electrons, and the two across it 1.41 each on average. These counts move charge from anions to cations, so they compare only between sites with like neighbours, and to about 0.03 electron. In our tests an imbalance of under 0.2 electron followed the gradient poorly.", "At Zr1, Zr2 and S, a coarser mesh of k-points may change the gradient by up to a quarter, or by 0.04 × 10²¹ V/m² where it is small."]}, "run_times": {"this_property": ["r²SCAN single point with electric field gradients (12 atoms, 1,444 k-points): 7 s on 16 vCPUs (AMD EPYC).", "r²SCAN single point with electric field gradients (12 atoms, 675 k-points): 12 s on 4 vCPUs (AMD EPYC).", "r²SCAN single point (12 atoms, 675 k-points): 17 s on 4 vCPUs (AMD EPYC).", "Together these used 3.8 vCPU-minutes."]}}